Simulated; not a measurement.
{"formula": "SnCl4·5H2O", "space_group": "C2/c", "property": "band gap", "method": {"name": "HSE06, without phonons or spin–orbit coupling, but for the values that name the coupling", "program": "dft", "known_error": "In our tests on crystals of molecules or rare-gas atoms, HSE06's gap was 2 to 4.6 eV narrower than our G₀W₀'s and 3.8 narrower than one measured band gap, though 0.3 above one edge of absorption."}, "notes": ["The change that spin–orbit coupling makes to the gap is from HSE06 made self-consistent with it."], "structure": {"cell": {"a": 12.274, "b": 9.69, "c": 8.51, "beta": 105.08}, "sites": [["Sn", "4e", 0, 0.2407, 0.25], ["O", "4e", 0, 0.6858, 0.25], ["O", "8f", 0.0795, 0.0725, 0.3917], ["O", "8f", 0.1434, 0.1145, 0.7094], ["H", "8f", 0.0301, 0.3749, 0.8417], ["H", "8f", 0.0964, 0.1948, 0.7221], ["H", "8f", 0.1125, 0.0805, 0.5118], ["H", "8f", 0.116, 0.002, 0.3366], ["H", "8f", 0.2207, 0.1475, 0.747], ["Cl", "8f", 0.115, 0.4023, 0.437], ["Cl", "8f", 0.14, 0.2243, 0.0969]], "relaxed_in": "r²SCAN+rVV10", "starting_structure": "a measured one from the Crystallography Open Database"}, "values": {"band_gap_eV": 4.91, "gap_type": "direct", "valence_top_at": "Γ", "conduction_bottom_at": "Γ", "least_direct_gap_eV": 4.91, "band_gap_with_spin_orbit_eV": 4.9, "least_direct_gap_with_spin_orbit_eV": 4.9}, "ground_state": {"method": "r²SCAN+rVV10", "program": "dft", "energy_above_hull_meV_per_atom": 0, "band_gap_eV": 3.97, "band_gap_with_spin_orbit_eV": 3.97, "magnetic_order": "none"}, "run_times": {"this_property": ["HSE06 single point with band energies, 2 runs (40 atoms): 14 s (9 k-points, bands at 1 k-point) and 23 s (12 k-points, bands at 5 k-points) on 16 vCPUs (AMD EPYC).", "HSE06+SOC single point with band energies (40 atoms, 9 k-points, bands at 1 k-point): 52 s on 32 vCPUs (AMD EPYC).", "Together these used 38 vCPU-minutes."]}}